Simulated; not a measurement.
{"formula": "Ca3AuZn", "space_group": "C2/m", "property": "electric field gradients and quadrupole couplings", "method": {"name": "r²SCAN", "program": "dft", "known_error": "These runs use's own PAW data, which differ from the ground state's."}, "notes": ["The gradients are for atoms at rest. Vzz is the tensor's principal value of largest size. A coupling is the size of eQVzz/h, for the isotope's tabulated quadrupole moment Q (Stone, IAEA, INDC(NDS)-0833, 2021). A site's number counts its element's sites in the structure's order.", "Spin–orbit coupling is left out, which can move the gradients at and beside Au. In our tests it moved some heavy elements' by next to nothing, and Bi's in Bi₂Se₃ by over half."], "caution": "Some of these results are doubtful; see the notes after them.", "structure": {"cell": {"a": 21.094, "b": 4.122, "c": 6.811, "beta": 98}, "sites": [["Ca", "4i", 0.0104, 0, 0.2442], ["Ca", "4i", 0.1808, 0, 0.1083], ["Ca", "4i", 0.3651, 0, 0.3845], ["Au", "4i", 0.4262, 0, 0.9973], ["Zn", "4i", 0.2412, 0, 0.5998]], "relaxed_in": "r²SCAN", "starting_structure": "a calculated one from the Alexandria database"}, "values": {"sites": {"Ca1": {"Vzz_1e21_V_per_m2": 1.37, "asymmetry": 0.86, "isotope": "43Ca", "quadrupole_coupling_size_MHz": 1.35, "highest_NQR_line_MHz": 0.267}, "Ca2": {"Vzz_1e21_V_per_m2": 1.88, "asymmetry": 0.42, "isotope": "43Ca", "quadrupole_coupling_size_MHz": 1.85, "highest_NQR_line_MHz": 0.389}, "Ca3": {"Vzz_1e21_V_per_m2": -1.6, "asymmetry": 0.7, "isotope": "43Ca", "quadrupole_coupling_size_MHz": 1.58, "highest_NQR_line_MHz": 0.32}, "Au": {"Vzz_1e21_V_per_m2": -5.15, "asymmetry": 0.1, "Vzz_axis": "at 69° to its shortest bond (to Ca)", "isotope": "197Au", "quadrupole_coupling_size_MHz": 68.1, "highest_NQR_line_MHz": 34.1}, "Zn": {"Vzz_1e21_V_per_m2": 4.9, "asymmetry": 0.1, "isotope": "67Zn", "quadrupole_coupling_size_MHz": 14.4, "highest_NQR_line_MHz": 4.32}}}, "ground_state": {"method": "r²SCAN", "program": "dft", "energy_above_hull_meV_per_atom": 68, "magnetic_order": "none"}, "notes_on_the_results": {"notes": ["By Löwdin's projections in the DFT code, Au's d orbitals hold 9.70 electrons, and dxy + dx²−y² − (dxz + dyz)/2 − dz² is 0.00, with z along the axis of Vzz. These counts move charge from anions to cations, so they compare only between sites with like neighbours, and to about 0.03 electron. A positive imbalance makes Vzz more positive, but uneven p orbitals, which aren't counted, often outweigh it.", "The gradient at Au is less sure than the known error says. Those of linear gold(I) were 11 to 38% too small, and those of square-planar gold(III) up to 1.9 mm/s off, most of all where the measured one is near zero.", "At Ca1, Ca2, Ca3 and Zn, a coarser mesh of k-points may change the gradient by up to a quarter, or by 0.04 × 10²¹ V/m² where it is small.", "Where the asymmetry is near 1, Vzz's sign and axis say little."]}, "run_times": {"this_property": ["r²SCAN single point with electric field gradients (10 atoms, 1,440 k-points): 83 s on 16 vCPUs (Intel Xeon).", "r²SCAN single point with electric field gradients on a coarser k-mesh as a check (10 atoms, 768 k-points): 1.7 min on 4 vCPUs (Intel Xeon).", "r²SCAN single point (10 atoms, 288 k-points): 14 s on 16 vCPUs (AMD EPYC).", "Together these used 33 vCPU-minutes."]}}